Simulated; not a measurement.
{"formula": "Ca2Co3Ir2B4", "space_group": "Fmmm", "property": "Bader charges", "method": {"name": "r²SCAN, with Bader's analysis of the density", "program": "our DFT code", "known_error": "In our tests on over 100 crystals, our DFT code's and VASP's mean charges of an element differed by 0.01 e in the median, and by about 0.3 e at most, in perchlorates, where our DFT code's match a calculation with all the electrons."}, "notes": ["A Bader charge is not an oxidation state: in a salt it's usually smaller, and in an alloy it also counts how the atoms share the space.", "Our own script averages the atoms' charges, and gives any maximum of the density on a bond between two like atoms of a non-metal or metalloid to those atoms.", "Electrons between the atoms, as in an electride, count as an atom's unless the density has a maximum there.", "The values leave out spin–orbit coupling.", "The remaining notes are on the crystal's structure and ground state.", "r²SCAN puts the magnetic metals Cr, Fe and Co too low in energy beside many of their compounds, so one that has been made can seem unstable, most of all where that element is among its competing phases."], "values": {"mean_charges_e": {"Ca": 1.39, "Co": -0.08, "Ir": -0.64, "B": -0.31}, "mean_basin_volumes_Å3": {"Ca": 11.9, "Co": 12.1, "Ir": 17.9, "B": 9.4}}, "structure": {"cell": {"a": 5.324, "b": 9.308, "c": 10.786}, "sites": [["Ca", "8i", 0, 0, 0.3568], ["Co", "4a", 0, 0, 0], ["Co", "8f", 0.25, 0.25, 0.25], ["Ir", "8e", 0.25, 0.25, 0], ["B", "16m", 0, 0.1554, 0.1362]], "relaxed_in": "r²SCAN", "starting_structure": "a calculated one from the Open Quantum Materials Database"}, "ground_state": {"method": "r²SCAN", "program": "our DFT code", "energy_above_hull_meV_per_atom": 90, "magnetic_order": "none"}, "run_times": {"this_property": ["Our DFT code, r²SCAN single point with Bader charges (11 atoms, 675 k-points): 53 s on 4 vCPUs (AMD EPYC)."]}}